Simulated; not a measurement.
{"formula": "La4Mg3Sn", "space_group": "R-3m", "property": "Bader charges", "method": {"name": "r²SCAN, with Bader's analysis of the density", "program": "our DFT code", "known_error": "In our tests on over 100 crystals, our DFT code's and VASP's mean charges of an element differed by 0.01 e in the median, and by about 0.3 e at most, in perchlorates, where our DFT code's match a calculation with all the electrons."}, "notes": ["Sites are numbered by element in the order of the structure's list, and are given only where an element's atoms differ by 0.05 e or more.", "A Bader charge is not an oxidation state: in a salt it's usually smaller, and in an alloy it also counts how the atoms share the space.", "Our own script averages the atoms' charges, and gives any maximum of the density on a bond between two like atoms of a non-metal or metalloid to those atoms.", "Electrons between the atoms, as in an electride, count as an atom's unless the density has a maximum there.", "The values leave out spin–orbit coupling."], "structure": {"cell": {"a": 5.608, "c": 27.559}, "sites": [["La", "6c", 0, 0, 0.1265], ["La", "6c", 0, 0, 0.3769], ["Mg", "3a", 0, 0, 0], ["Mg", "6c", 0, 0, 0.2553], ["Sn", "3b", 0, 0, 0.5]], "relaxed_in": "r²SCAN", "starting_structure": "a calculated one from the Alexandria database"}, "values": {"mean_charges_e": {"La": 0.87, "Mg": -0.51, "Sn": -1.95}, "charges_of_unlike_sites_e": {"La1": 0.98, "La2": 0.76}, "mean_basin_volumes_Å3": {"La": 30.2, "Mg": 28.5, "Sn": 43.8}}, "ground_state": {"method": "r²SCAN", "program": "our DFT code", "energy_above_hull_meV_per_atom": 43, "magnetic_order": "none"}, "run_times": {"this_property": ["Our DFT code, r²SCAN single point with Bader charges (8 atoms, 392 k-points): 23 s on 4 vCPUs (AMD EPYC)."]}}